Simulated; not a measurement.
{"formula": "MnCoPt6", "space_group": "C2/m", "property": "electric field gradients and quadrupole couplings", "method": {"name": "r²SCAN", "program": "dft", "known_error": "These runs use the DFT code's usual PAW data, as the ground state did."}, "notes": ["The gradients are for atoms at rest. Vzz is the tensor's principal value of largest size. A coupling is the size of eQVzz/h, for the isotope's tabulated quadrupole moment Q (Stone, IAEA, INDC(NDS)-0833, 2021). A site's number counts its element's sites in the structure's order.", "Spin–orbit coupling is left out, which can move the gradients at and beside Pt. In our tests it moved some heavy elements' by next to nothing, and Bi's in Bi₂Se₃ by over half.", "The gradients are those of the magnetic state, whose order, uneven filling of the orbitals or slight distortion can give a site a gradient or an asymmetry that the structure's symmetry forbids. Where it makes a site's atoms differ, the largest is given. An NQR line leaves out the hyperfine field of that order, which would split it.", "The remaining notes are on the crystal's structure and ground state.", "r²SCAN puts the magnetic metals Cr, Fe and Co too low in energy beside many of their compounds, so one that has been made can seem unstable, most of all where that element is among its competing phases.", "r²SCAN can give a metal moments that are too large, or that the real one lacks, and can choose the wrong order."], "caution": "Some of these results are doubtful; see the notes after them.", "structure": {"cell": {"a": 8.693, "b": 3.906, "c": 7.801, "beta": 116.69}, "sites": [["Mn", "2a", 0, 0, 0], ["Co", "2c", 0, 0, 0.5], ["Pt", "4i", 0.251, 0, 0.3765], ["Pt", "4i", 0.2476, 0, 0.8723], ["Pt", "4i", 0.5002, 0, 0.2504]], "relaxed_in": "r²SCAN", "starting_structure": "a calculated one from the Alexandria database"}, "values": {"sites": {"Mn": {"Vzz_1e21_V_per_m2": -0.33, "asymmetry": 0.08, "isotope": "55Mn", "quadrupole_coupling_size_MHz": 2.67, "highest_NQR_line_MHz": 0.8}, "Co": {"Vzz_1e21_V_per_m2": 5.73, "asymmetry": 0.01, "isotope": "59Co", "quadrupole_coupling_size_MHz": 58.2, "highest_NQR_line_MHz": 12.5}, "Pt1": {"Vzz_1e21_V_per_m2": -2.96, "asymmetry": 0.83, "Vzz_axis": "at 22° to its shortest bond (to Pt)"}, "Pt2": {"Vzz_1e21_V_per_m2": 2.6, "asymmetry": 0.16, "Vzz_axis": "along its bonds to Co and Pt"}, "Pt3": {"Vzz_1e21_V_per_m2": -5.08, "asymmetry": 0.04, "Vzz_axis": "at 45° to its shortest bond (to Pt)"}}}, "ground_state": {"method": "r²SCAN", "program": "dft", "energy_above_hull_meV_per_atom": 60, "magnetic_order": "ferromagnetic"}, "notes_on_the_results": {"notes": ["At Pt2, a coarser mesh of k-points changes the gradient by 5%.", "By Löwdin's projections in the DFT code, Pt1's d orbitals hold 9.00 electrons, and dxy + dx²−y² − (dxz + dyz)/2 − dz² is −0.01, with z along the axis of Vzz; Pt2's d orbitals hold 9.03 electrons, and dxy + dx²−y² − (dxz + dyz)/2 − dz² is +0.01, with z along the axis of Vzz; Pt3's d orbitals hold 9.03 electrons, and dxy + dx²−y² − (dxz + dyz)/2 − dz² is +0.07, with z along the axis of Vzz. These counts move charge from anions to cations, so they compare only between sites with like neighbours, and to about 0.03 electron. A positive imbalance makes Vzz more positive, but uneven p orbitals, which aren't counted, often outweigh it.", "The gradient at Pt1, Pt2 and Pt3 is what is left of large parts that cancel.", "At Mn and Co, a coarser mesh of k-points may change the gradient by up to a quarter, or by 0.04 × 10²¹ V/m² where it is small.", "We haven't compared a gradient at Pt1, Pt2 and Pt3 with measurement, so the known error doesn't cover it.", "Where the asymmetry is near 1, Vzz's sign and axis say little."]}, "run_times": {"this_property": ["r²SCAN single point with electric field gradients (8 atoms, 3,630 k-points, spin-polarised): 4.8 min on 16 vCPUs (Intel Xeon).", "r²SCAN single point with electric field gradients on a coarser k-mesh as a check (8 atoms, 1,728 k-points, spin-polarised): 3.0 min on 16 vCPUs (Intel Xeon).", "r²SCAN single point (8 atoms, 810 k-points, spin-polarised): 75 s on 16 vCPUs (Intel Xeon).", "Together these used 2.4 vCPU-hours."]}}